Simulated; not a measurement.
{"formula": "CrMoO3", "space_group": "R-3", "property": "magnetocrystalline anisotropy and orbital moments", "method": {"name": "r²SCAN with spin–orbit coupling, in the projected form, by second variation, without the spins' canting", "program": "our DFT code", "known_error": "On insulators with first-row d³ or high-spin d⁵ ions in our tests, it missed the measured anisotropy by up to 0.35 meV per magnetic atom. On eight of those in our DFT code, second variation missed by up to 0.13 meV, which was half of that crystal's measured value, and gave the wrong sign for one with a tiny anisotropy. r²SCAN has no unique form for spins that can tilt. On 60 random magnets with small cells, in our DFT code but with older PAW data and coarser k-meshes, the spin–orbit part in its multicollinear form, which we trust less, differed from the projected form's by a median of 21%, and had the other sign for 6."}, "notes": ["In the calculated order, spins are opposed in all of the Cr–Mo pairs at 2.76 Å and in all of the Cr–Cr pairs at 2.96 Å. The real crystal's pattern can be another.", "Spin–orbit coupling is added to the collinear state by second variation. In r²SCAN the spin moments within atomic spheres are Cr ±2.38, Mo ±1.39 μB. This calculation leaves out the U, so its moments and gap differ from the ground state's. The magnetic atoms are taken to be those of Cr and Mo. Without spin–orbit coupling, and on a rough k-mesh, the gap is about 1.7 eV.", "With 4d and 5d ions we have set three insulators against measurements, whose sizes are uncertain by a factor of two or three. For SrRu₂O₆ and NaOsO₃ r²SCAN gave the measured easy axis, but a smaller size, by up to about five times, or fifteen with canting left out. For (NH₄)₂ReF₆, with rubidium standing in for its ammonium, it gave about twice the size that a powder's susceptibility suggests, and the other sign.", "The anisotropy is for 0 K, and includes the dipolar energy. We haven't tested the orbital moments against measurements.", "The remaining notes are on the crystal's structure and ground state.", "In r²SCAN+U, our DFT code puts Mo₂O₃, of which our lists have no measured sample, 0.2 eV per Mo below a mixture of Mo and MoO₂, with the metal at its fitted energy. VASP, whose U acts on other orbitals, puts it 0.1 eV above. So the energy of a reaction in which trivalent Mo changes its valence is unsure by a few tenths of an eV per Mo, which can bear on the energy above the hull.", "The gap in r²SCAN+U may be too narrow, but a U on Mo or W can also open a gap in a crystal that is really a metal.", "r²SCAN+U can choose the wrong magnetic order, or give one to a crystal that really has none."], "caution": "Some of these results are doubtful; see the notes after them.", "values": {"anisotropy_constant_MJ_per_m3": -0.91, "anisotropy_energy_meV_per_magnetic_atom": -0.15, "easy_plane_at_right_angles_to": "c", "direction_is_clear_of_the_known_error": false, "orbital_moments_μB": {"spins along c": {"Cr": -0.021, "Mo": -0.045}, "spins along a": {"Cr": -0.02, "Mo": -0.045}}}, "structure": {"cell": {"a": 5.094, "c": 14.424}, "sites": [["Cr", "6c", 0, 0, 0.1552], ["Mo", "6c", 0, 0, 0.3468], ["O", "18f", 0.0118, 0.3138, 0.7553]], "relaxed_in": "r²SCAN+U (U = 1 eV on Cr and 2.7 eV on Mo)", "starting_structure": "a calculated one from the Open Quantum Materials Database"}, "ground_state": {"method": "r²SCAN+U", "program": "our DFT code", "energy_above_hull_meV_per_atom": 2, "magnetic_order": "antiferromagnetic"}, "notes_on_the_results": {"notes": ["The spins come out lying in the plane at right angles to c. Along c they cost 0.154 meV per magnetic atom more, so K = −0.91 MJ/m³. In our tests on insulators semilocal functionals have missed by as much as this K, so which direction is easiest is in some doubt.", "In meV per magnetic atom, the energy along a less that along c is made of −0.157 from spin–orbit coupling in second variation and +0.004 from the dipolar fields between the atoms (without a sample's shape). Half the change in each element's spin–orbit energy is Cr +0.009, Mo −0.168, O −0.001. That splits what two elements cause together equally between them, and would add up to the first part if second order were exact.", "Orbital moments are means over a site's atoms, projected on orthogonalised (Löwdin) atomic orbitals, in second variation, and positive where parallel to the atom's spin.", "The dipolar part is summed over the spin density of the run without spin–orbit coupling. It leaves out each atom's field on itself, taking an atom to be all the points that lie nearest to it. With touching spheres as the atoms, it would be +0.003 meV per magnetic atom, in place of +0.004.", "In its projected form, r²SCAN sees the spin density only along the direction that is being tested, so a tilt of the spins away from that direction has no exchange field. Symmetry lets the spins cant when they lie along some of these directions. The projected form leaves out the energy of that canting, which can exceed the whole anisotropy, and reverse its sign. Second variation in the multicollinear form, which includes canting but can also give an ion a false anisotropy, above all one of spin ½, would make the whole energy along a less that along c −0.161 meV per magnetic atom, in place of −0.154.", "The finest k-mesh has 784 points, with a smearing of 0.05 eV. The directions are compared by their free energies at that smearing. The PAW data and the cutoff, of 594 eV, are the defaults of our DFT code.", "The remaining notes are on the crystal's structure and ground state.", "A U works against bonds between atoms of Mo or W, and favours moments in their place: in our tests with r²SCAN, it removed the pairs of MoO₂'s measured structure, and took the real La₂Mo₂O₇ from 9 to 67 meV per atom above the hull. Here such atoms have moments and lie near enough to bond, so those moments, the structure and any gap may be false, and the crystal may seem more stable than it is."]}, "run_times": {"this_property": ["Our DFT code, r²SCAN single point (10 atoms, 98 k-points, spin-polarised): 24 s on 4 vCPUs (Intel Xeon).", "NumPy and SciPy, dipolar sum over the spin density: 9 s on 4 vCPUs (Intel Xeon).", "Our DFT code, r²SCAN single point with force-theorem magnetic anisotropy, continued from the converged state, 3 runs (10 atoms, 98 k-points, spin-polarised): from 50 s to 4.0 min (784-point k-mesh for the non-self-consistent bands) on 4 vCPUs (Intel Xeon), summing to 8.1 min.", "Together these used 35 vCPU-minutes."]}}